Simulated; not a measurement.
{"formula": "RbAsIF3", "space_group": "P-1", "property": "relaxed structure and formation energy", "method": {"name": "r²SCAN", "program": "dft", "known_error": "On oxides and halides in our tests, it missed measured formation enthalpies by 0.07 eV per atom and volumes by 1% on average. Its competing phases and elements may have used any of our builds. Put on one zero, their energies agreed within 0.13 meV per atom in nine of ten, but about one magnetic run in fifty ended in another state."}, "notes": ["The values with spin–orbit coupling rest on a further run, with no atom moved. All the others leave it out.", "The hull is built from a list of measured and predicted phases of these elements, in the same method. Most of those were relaxed by a learned potential and then loosely by DFT, which in a few left the potential's cell as it was.", "A label such as F1 counts that element's sites, in the structure's order.", "Our list of phases has no other structure of this formula, so none was compared.", "The gap of a halide in r²SCAN is typically 25 to 35% too narrow, by our tests.", "With spin–orbit coupling a gap in r²SCAN is usually too narrow, so it needn't be nearer the real one than the gap without."], "caution": "Some of these results are doubtful; see the notes after them.", "structure": {"cell": {"a": 5.256, "b": 8.018, "c": 8.079, "alpha": 65.88, "beta": 79.46, "gamma": 73.3}, "sites": [["Rb", "2i", 0.1335, 0.1836, 0.1356], ["As", "2i", 0.3381, 0.5914, 0.2771], ["I", "2i", 0.2573, 0.1895, 0.6163], ["F", "2i", 0.1564, 0.5174, 0.1675], ["F", "2i", 0.335, 0.8011, 0.0762], ["F", "2i", 0.3602, 0.5267, 0.8067]], "relaxed_in": "r²SCAN", "before_relaxation": {"source": "a calculated one from the Alexandria database", "space_group": "P-1", "cell": {"a": 4.987, "b": 8.028, "c": 8.95, "alpha": 64.3, "beta": 80.74, "gamma": 72.08}, "sites": [["Rb", "2i", 0.166, 0.1779, 0.156], ["As", "2i", 0.3236, 0.5728, 0.2745], ["I", "2i", 0.2159, 0.1974, 0.5856], ["F", "2i", 0.0565, 0.5526, 0.1737], ["F", "2i", 0.3537, 0.7921, 0.0893], ["F", "2i", 0.415, 0.5829, 0.8115]]}}, "values": {"formation_energy_eV_per_atom": -2.13, "energy_above_hull_meV_per_atom": 0, "cohesive_energy_eV_per_atom": 3.38, "band_gap_eV": 3.81, "gap_is_direct": true, "least_direct_gap_eV": 3.81, "density_g_per_cm3": 3.85, "volume_Å3_per_atom": 24.73, "magnetic_order": "none", "formation_energy_with_spin_orbit_eV_per_atom": -2.125, "band_gap_with_spin_orbit_eV": 3.69, "least_direct_gap_with_spin_orbit_eV": 3.69, "dimensions_of_bonding": 3, "is_polar": false, "nearest_neighbours_Å": {"As–F": 1.76, "Rb–F": 2.83, "As–I": 3.27}, "neighbours": {"Rb": "7 F at 2.83 to 3.29 Å and 4 I at 3.78 to 4.11 Å [1 more F at 4.19 Å]", "As": "3 F (1 at 1.76, 1 at 1.77 and 1 at 1.80 Å) and 2 I at 3.27 and 3.35 Å [AsF₃ trigonal pyramid]", "I": "2 As at 3.27 and 3.35 Å (90° apart) and 4 Rb at 3.78 to 4.11 Å", "F1": "1 As at 1.76 Å and 2 Rb at 2.83 and 2.92 Å", "F2": "1 As at 1.80 Å and 3 Rb (1 at 3.00, 1 at 3.15 and 1 at 3.19 Å)", "F3": "1 As at 1.77 Å and 2 Rb at 3.05 and 3.29 Å"}, "shortest_distances_of_other_pairs_Å": {"Rb–As": 4.01}, "lowest_mixture_of_other_formulas": [{"formula": "RbAsF4", "space_group": "P2_1", "share_of_atoms": 0.63, "formation_energy_eV_per_atom": -2.57, "structure_is_by_analogy": true}, {"formula": "Rb3As2I9", "space_group": "P6_3/mmc", "share_of_atoms": 0.259, "formation_energy_eV_per_atom": -0.877, "structure_is_from": "Alexandria"}, {"formula": "RbAs4F13", "space_group": "I-4", "share_of_atoms": 0.111, "formation_energy_eV_per_atom": -2.392, "structure_is_by_analogy": true}], "energy_above_that_mixture_meV_per_atom": -18}, "notes_on_the_results": {"notes": ["DFT reaches this structure both by itself and after a learned potential has taken the relaxation's first steps. No distortion of lower symmetry was looked for, except any that an order of spins or orbitals brings, so the crystal may be unstable against one.", "The crystal's relaxation moved far from the starting structure.", "Through its 2 I and 3 F, As shares an edge with 1 As. That count leaves out Rb.", "The formation energy is relative to bcc Rb, black As (not its usual form), solid I₂ and F₂ molecules.", "No moments survive from a start with parallel spins.", "The band gap is direct, at a point near k = (0.02, 0.56, 0.15). The valence bands are as high at the zone-boundary point k = (0, 0.5, 0), to within 0.01 eV. Here k is in the reciprocal axes of the conventional cell."]}, "run_times": {"relaxation_and_ground_state": ["The learned potential PET-MAD, first guess at the structure, which DFT may not use (12 atoms): 15 s on 4 vCPUs (AMD EPYC).", "r²SCAN single point, 3 runs (12 atoms): from 7 s (24 k-points) to 25 s (36 k-points, spin-polarised) on 4 vCPUs (Intel Xeon), summing to 54 s.", "r²SCAN relaxation, 4 runs (12 atoms): from 5 s (24 k-points, 2 steps) to 21 s (160 k-points, 2 steps) on 16 vCPUs, summing to 43 s.", "r²SCAN single point with band energies (12 atoms, 36 k-points, bands at 150 k-points): 8 s on 16 vCPUs (Intel Xeon).", "r²SCAN single point with band energies, 2 runs (12 atoms, 36 k-points): 12 s (bands at 38 k-points) and 12 s (bands at 15 k-points) on 4 vCPUs (Intel Xeon).", "r²SCAN+SOC single point with band energies, 2 runs (12 atoms, 24 k-points): 8 s (bands at 16 k-points) and 15 s (with a search for the band edges over many further k-points) on 16 vCPUs.", "Together these used 26 vCPU-minutes."]}}